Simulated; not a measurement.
{"formula": "Ni3Sn", "space_group": "Fm-3m", "property": "relaxed structure and formation energy", "method": {"name": "r²SCAN", "program": "dft", "known_error": "On alloys and other crystals with few anions or none in our tests, it missed measured formation enthalpies by 0.05 eV per atom and volumes by 1.5% on average."}, "notes": ["A learned potential took the relaxation's first steps, and DFT finished it. No distortion of lower symmetry was looked for, except any that an order of spins or orbitals brings, so the crystal may be unstable against one.", "The values with spin–orbit coupling rest on a further run, with no atom moved. All the others leave it out.", "The hull is built from a list of measured and predicted phases of these elements, in the same method. Most of those were relaxed by a learned potential and then loosely by DFT, which in a few left the potential's cell as it was.", "In our tests the cohesive energies of 22 transition metals missed by 0.4 eV per atom on average, and a compound carries its elements' errors in proportion.", "The states at the Fermi level are averaged over about 0.1 eV.", "A label such as Ni1 counts that element's sites, in the structure's order.", "The formation energy is relative to ferromagnetic fcc Ni and grey Sn.", "r²SCAN puts grey tin, the reference for Sn, about 0.1 eV per atom too far below white tin, the metal (against the real difference in Mehl et al., arXiv:2010.07168). So a metal's formation energy can be about 0.1 eV too high for each Sn atom, as our fit to measured intermetallics also finds, with a wide scatter. That changes its energy above the hull only where elemental Sn is a competing phase."], "caution": "Some of these results are doubtful; see the notes after them.", "structure": {"cell": {"a": 5.864}, "sites": [["Ni", "4a", 0, 0, 0], ["Ni", "8c", 0.25, 0.25, 0.25], ["Sn", "4b", 0.5, 0.5, 0.5]], "relaxed_in": "r²SCAN", "before_relaxation": {"source": "a calculated one from the Materials Project", "space_group": "Fm-3m", "cell": {"a": 5.865}, "sites": [["Ni", "4a", 0, 0, 0], ["Ni", "8c", 0.25, 0.25, 0.25], ["Sn", "4b", 0.5, 0.5, 0.5]]}}, "values": {"formation_energy_eV_per_atom": -0.078, "energy_above_hull_meV_per_atom": 56, "cohesive_energy_eV_per_atom": 4.38, "band_gap_eV": 0.0, "states_at_fermi_level_per_eV_per_atom": 0.65, "unenhanced_sommerfeld_coefficient_mJ_per_K2_per_mol_of_atoms": 1.54, "density_g_per_cm3": 9.71, "volume_Å3_per_atom": 12.6, "magnetic_order": "none", "formation_energy_with_spin_orbit_eV_per_atom": -0.077, "band_gap_with_spin_orbit_eV": 0.0, "states_at_fermi_level_with_spin_orbit_per_eV_per_atom": 0.66, "dimensions_of_bonding": 3, "is_polar": false, "nearest_neighbours_Å": {"Ni–Ni": 2.54, "Ni–Sn": 2.54}, "neighbours": {"Ni1": "8 Ni at 2.54 Å and 6 Sn at 2.93 Å", "Ni2": "10 Ni (4 at 2.54 and 6 at 2.93 Å) and 4 Sn at 2.54 Å", "Sn": "14 Ni (8 at 2.54 and 6 at 2.93 Å)"}, "lowest_mixture_of_other_formulas": [{"formula": "Ni3Sn2", "space_group": "Pnma", "share_of_atoms": 0.625, "formation_energy_eV_per_atom": -0.215, "structure_is_from": "the Materials Project"}, {"formula": "Ni", "share_of_atoms": 0.375}], "energy_above_that_mixture_meV_per_atom": 56}, "measured": ["Measured on Ni3Sn (P63/mmc): Sommerfeld coefficient 2.25 mJ/(K² mol of atoms) (from the heat capacity, on a polycrystal).", "Measured on Ni3Sn (P63/mmc): band gap 0 eV (a metal, no gap).", "Measured on Ni3Sn (P63/mmc): band gap 0 eV (metallic, no gap).", "Measured on Ni3Sn (P63/mmc): formation enthalpy -0.243 eV per atom.", "Measured on Ni3Sn (P63/mmc): formation enthalpy -97.3 kJ/mol (298 K).", "Measured on Ni3Sn (P63/mmc): formation enthalpy -97.3 kJ/mol, or -0.252 eV/atom (298 K).", "Measured: volume 13.37 Å³/atom (diffraction)."], "notes_on_the_results": {"notes": ["In a separate calculation of its elastic constants at 0 K, a strain lowered the structure's energy, so it came out mechanically unstable. These values are for it undistorted.", "Another structure of this formula, a measured one (COD 9014799) in space group Pm-3m, lies 51 meV per atom below the crystal. That structure has a formation energy of −0.129 eV per atom and 12.6 Å³ per atom, and is listed with 4 atoms in its primitive cell. On its own mesh of k-points, that structure's gap is zero in r²SCAN.", "No lower state came from starting with parallel or opposed spins."]}, "run_times": {"relaxation_and_ground_state": ["r²SCAN single point, 8 runs: from 2 s (4 atoms, 9×9×9 k-mesh, light settings) to 14 s (8 atoms, 432 k-points, spin-polarised, light settings) on 4 vCPUs (AMD EPYC), summing to 55 s.", "r²SCAN relaxation, 2 runs (4 atoms): 6 s (9×9×9 k-mesh, 4 steps) and 13 s (16×16×16 k-mesh, 3 steps) on 4 vCPUs (AMD EPYC).", "r²SCAN single point with band energies (4 atoms, 1,024 k-points, bands at 145 k-points): 4 s on 4 vCPUs (AMD EPYC).", "r²SCAN single point with density of states (4 atoms, 14×14×14 k-mesh): 5 s on 4 vCPUs (AMD EPYC).", "r²SCAN+SOC single point with density of states (4 atoms, 14×14×14 k-mesh): 24 s on 16 vCPUs (Intel Xeon).", "Together these used 12 vCPU-minutes."]}}